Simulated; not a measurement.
{"series": "Ir(EtCp)* + O* → Ir(cyclo[C(CHCH3)CHCHCHCH])* + OH* (EtCp is ethylcyclopentadienyl, C7H9), on the clean faces of conductors", "what_changes": "the face", "about": "These values are gathered from the members' own records, and the series may have further members that aren't given here. A pair of members is compared in the methods that have both. The methods disagree on it if two put it in opposite orders, each by more than any stated margin, and it's otherwise too close to tell if one is within that margin. Signs are counted likewise. A percentage is null where the mean size is within the margin. Agreement between methods doesn't show that they're right.", "quantities": [{"quantity": "the reaction's energy, in eV", "methods_and_checks": ["Plane-wave PAW DFT. rev-vdW-DF2 made the structures and vibrations, from starts that learned potentials proposed, and r²SCAN+rVV10, optB88-vdW and RPBE are single points on those structures. optB88-vdW is close kin to rev-vdW-DF2, so their agreement shows little, and RPBE has no dispersion, so it binds large fragments too weakly. A star marks what is adsorbed. Each fragment is alone in its cell on a clean face, where a film that grows is crowded and rough. Energies are electronic, with no zero-point energy unless they say so. Against 9 binding energies of H, O and small molecules on Ru, Rh and Ir, derived from measurements, the mean absolute error was 0.33 eV (29% of the mean size) in rev-vdW-DF2, 0.49 (43%) in r²SCAN+rVV10, 0.33 (29%) in optB88-vdW and 0.29 (25%) in RPBE. In rev-vdW-DF2, all of them were too strong. RPBE's error is mostly that of NH₃ and two alkanes, which it binds too weakly or not at all. In rev-vdW-DF2, 7 differences between them of over 0.2 eV (0.61 on average) were 25% off, and 100% had the right sign. So rev-vdW-DF2 missed our pass mark (0.2 eV and 25%, with differences under 50% off and 85% right in sign). Trends between faces are barely tested. No measured case had a halogen, a precursor or a large ligand, or was on Mo or a compound. In all 26 whole reactions that were checked against tabulated enthalpies (of metal halides, carbonyls and RuO₄), all four methods put the way from the gaseous precursor to the film too far uphill, by a mean 1.6 to 1.9 eV a molecule (47% to 57% of the mean size). Their spread doesn't show this error, and how it's shared among the steps is unknown."], "members": [{"member": "Ir(111)", "rev-vdW-DF2": 0.42, "r²SCAN+rVV10": 0.33, "optB88-vdW": 0.48, "RPBE": 0.81}, {"member": "Ir(211)", "note": "Ir(EtCp)* has a ring that lies on the slab, and holds its Ir by only one carbon, so it's well on the way to splitting. Ir(cyclo[C(CHCH3)CHCHCHCH])* has a ring that lies on the slab, and holds its Ir by only one carbon, so it's well on the way to splitting.", "rev-vdW-DF2": -0.61, "r²SCAN+rVV10": -0.72, "optB88-vdW": -0.51, "RPBE": -0.44}], "agreement": {"margin": 0.05, "all methods but RPBE": {"on_each_member's_sign": {"agree": 2, "disagree": 0}, "on_each_pair's_order": {"agree": 1, "disagree": 0}}, "all methods": {"on_each_member's_sign": {"agree": 2, "disagree": 0}, "on_each_pair's_order": {"agree": 1, "disagree": 0}}, "r²SCAN+rVV10 against rev-vdW-DF2": {"on_each_member's_sign": {"agree": 2, "disagree": 0}, "on_each_pair's_order": {"agree": 1, "disagree": 0}, "mean_difference": -0.1, "mean_absolute_difference_as_percent_of_the_mean_size": 19.4, "mean_absolute_difference_in_changes_between_members_as_percent_of_their_mean_size": 1.9}, "optB88-vdW against rev-vdW-DF2": {"on_each_member's_sign": {"agree": 2, "disagree": 0}, "on_each_pair's_order": {"agree": 1, "disagree": 0}, "mean_difference": 0.08, "mean_absolute_difference_as_percent_of_the_mean_size": 15.5, "mean_absolute_difference_in_changes_between_members_as_percent_of_their_mean_size": 3.9}, "RPBE against rev-vdW-DF2": {"on_each_member's_sign": {"agree": 2, "disagree": 0}, "on_each_pair's_order": {"agree": 1, "disagree": 0}, "mean_difference": 0.28, "mean_absolute_difference_as_percent_of_the_mean_size": 54.4, "mean_absolute_difference_in_changes_between_members_as_percent_of_their_mean_size": 21.4}}}, {"quantity": "the barrier, as the rise from the reactants to the highest of them, the top and the products, in eV", "methods_and_checks": ["Plane-wave PAW DFT. rev-vdW-DF2 made the structures and vibrations, from starts that learned potentials proposed, and r²SCAN+rVV10, optB88-vdW and RPBE are single points on those structures. optB88-vdW is close kin to rev-vdW-DF2, so their agreement shows little, and RPBE has no dispersion, so it binds large fragments too weakly. A star marks what is adsorbed. Each fragment is alone in its cell on a clean face, where a film that grows is crowded and rough. Energies are electronic, with no zero-point energy unless they say so. Against 15 barriers of small molecules on Ru, Rh, Ir and NiAl, derived from measurements (three are those of functionals that match molecular beams, one of them RPBE), the mean absolute error was 0.41 eV (46% of the mean size) in rev-vdW-DF2, 0.50 (55%) in r²SCAN+rVV10, 0.35 (39%) in optB88-vdW and 0.16 (18%) in RPBE. On average rev-vdW-DF2 put the 7 from the gas 0.56 eV (77%) too low, the 5 splittings on the surface 0.29 eV (31%) too low and the 3 recombinations 0.28 eV (22%) too high. In rev-vdW-DF2, 29 differences between them of over 0.2 eV (0.87 on average) were 58% off, and 86% had the right sign. So rev-vdW-DF2 missed our pass mark (0.2 eV and 25%, with differences under 50% off and 85% right in sign). RPBE met it. Trends between faces are barely tested. No measured case had a halogen, a precursor or a large ligand, or was on Mo or a silicide. In all 26 whole reactions that were checked against tabulated enthalpies (of metal halides, carbonyls and RuO₄), all four methods put the way from the gaseous precursor to the film too far uphill, by a mean 1.6 to 1.9 eV a molecule (47% to 57% of the mean size). Their spread doesn't show this error, and how it's shared among the steps is unknown."], "members": [{"member": "Ir(111)", "rev-vdW-DF2": 1.2, "r²SCAN+rVV10": 1.27, "optB88-vdW": 1.23, "RPBE": 1.28}, {"member": "Ir(211)", "note": "Ir(EtCp)* has a ring that lies on the slab, and holds its Ir by only one carbon, so it's well on the way to splitting. Ir(cyclo[C(CHCH3)CHCHCHCH])* has a ring that lies on the slab, and holds its Ir by only one carbon, so it's well on the way to splitting.", "rev-vdW-DF2": 1.23, "r²SCAN+rVV10": 1.32, "optB88-vdW": 1.19, "RPBE": 1.07}], "agreement": {"margin": 0.05, "all methods but RPBE": {"on_each_member's_sign": {"agree": 2, "disagree": 0}, "on_each_pair's_order": {"agree": 0, "disagree": 0, "too_close_to_tell": 1}}, "all methods": {"on_each_member's_sign": {"agree": 2, "disagree": 0}, "on_each_pair's_order": {"agree": 0, "disagree": 0, "too_close_to_tell": 1}}, "r²SCAN+rVV10 against rev-vdW-DF2": {"on_each_member's_sign": {"agree": 2, "disagree": 0}, "on_each_pair's_order": {"agree": 0, "disagree": 0, "too_close_to_tell": 1}, "mean_difference": 0.08, "mean_absolute_difference_as_percent_of_the_mean_size": 6.6, "mean_absolute_difference_in_changes_between_members_as_percent_of_their_mean_size": null}, "optB88-vdW against rev-vdW-DF2": {"on_each_member's_sign": {"agree": 2, "disagree": 0}, "on_each_pair's_order": {"agree": 0, "disagree": 0, "too_close_to_tell": 1}, "mean_difference": -0.005, "mean_absolute_difference_as_percent_of_the_mean_size": 2.9, "mean_absolute_difference_in_changes_between_members_as_percent_of_their_mean_size": null}, "RPBE against rev-vdW-DF2": {"on_each_member's_sign": {"agree": 2, "disagree": 0}, "on_each_pair's_order": {"agree": 0, "disagree": 0, "too_close_to_tell": 1}, "mean_difference": -0.04, "mean_absolute_difference_as_percent_of_the_mean_size": 9.9, "mean_absolute_difference_in_changes_between_members_as_percent_of_their_mean_size": null}}}]}